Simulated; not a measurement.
{"formula": "SnSbS2Cl", "space_group": "P2_1/m", "property": "band gap", "method": {"name": "HSE06, without phonons or spin–orbit coupling, but for the values that name the coupling", "program": "dft", "known_error": "In our tests on 150 semiconductors to which it gave 1 to 4 eV, HSE06 missed the measured gap by 0.3 eV on average, and was up to about 1 eV too narrow in ionic ones."}, "notes": ["HSE06's band edges were sought on its k-mesh, at points where the ground state's bands lie at or near their edges, and where its own levels pointed to a narrower gap. So a place that symmetry doesn't fix is usually taken from those bands, and is only rough.", "The change that spin–orbit coupling makes to the gap is from HSE06 made self-consistent with it.", "Coordinates of k are in the reciprocal axes of the conventional cell."], "values": {"band_gap_eV": 1.6, "gap_type": "indirect", "valence_top_at": "near k = (0.44, 0.42, −0.36)", "conduction_bottom_at": "near k = (0.42, 0.35, −0.11)", "least_direct_gap_eV": 1.72, "least_direct_gap_at": "near k = (0.46, 0.36, −0.26)", "band_gap_with_spin_orbit_eV": 1.57, "least_direct_gap_with_spin_orbit_eV": 1.69}, "structure": {"cell": {"a": 5.72, "b": 5.486, "c": 9.175, "beta": 109.6}, "sites": [["Sn", "2e", 0.186, 0.25, 0.3846], ["Sb", "2e", 0.1926, 0.25, 0.9225], ["S", "2e", 0.9049, 0.25, 0.0769], ["S", "2e", 0.8808, 0.25, 0.6746], ["Cl", "2e", 0.5688, 0.25, 0.2949]], "relaxed_in": "r²SCAN+rVV10", "starting_structure": "a calculated one from the Alexandria database"}, "ground_state": {"method": "r²SCAN+rVV10", "program": "dft", "energy_above_hull_meV_per_atom": 57, "band_gap_eV": 1.24, "band_gap_with_spin_orbit_eV": 1.21, "magnetic_order": "none"}, "notes_on_the_results": {"notes": ["At their nearest, the two edges' k-points lie 0.19 Å⁻¹ apart."]}, "run_times": {"this_property": ["HSE06 single point with band energies, 2 runs (10 atoms): 15 s (12 k-points, bands at 3 k-points) and 31 s (75 k-points, bands at 10 k-points) on 16 vCPUs (Intel Xeon).", "HSE06+SOC single point with band energies (10 atoms, 12 k-points, bands at 3 k-points): 99 s on 16 vCPUs (Intel Xeon).", "Together these used 39 vCPU-minutes."]}}